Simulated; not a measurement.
{"material": "amorphous SiO₂/largely crystalline HfO₂ with an oxide layer of 50% Sr and 50% Y", "family": "dipole layers between amorphous silica and largely crystalline hafnia", "design": {"dopant": "Sr", "codopant": "Y", "share": 50}, "added_cations_1e14_per_cm2": {"Sr": 3.63, "Y": 3.63}, "method": "Learned potentials made this structure. NEP89 quenched the two films, and PET-MAD relaxed them, and then, with every mass set to 25 u, melted the middle of the stack at 5000 K, held it at 3200 K for 4.5 ps, cooled it to 1400 K in 9 ps and then to 100 K, and relaxed it. r²SCAN at 500 eV (PAW, Γ point, dipole correction) then relaxed it for up to 12 steps, towards 0.12 eV/Å. Atoms tagged 0 stayed where the potentials put them, and those tagged 2 moved as one body. The undoped stacks' and crystalline oxides' values were calculated beforehand in the DFT code, with the same PAW files. A threshold shift is the vacuum step of a blank, which is the same stack with a layer of HfO₂, less this stack's.", "check_against_measurements": "This method missed its check: for six elements, differences between mean shifts were 0.32 V off, where 0.25 was allowed and predicting no change gives 0.44. That supports a large change's direction, and not its size. The other quantities are unchecked. Measured with Sr alone, in other stacks: the most negative of five caps of unknown dose (Kirsch et al., Applied Physics Letters, 2008), whose shifts were 0.25 to 0.6 V in size (Sivasubramani et al., VLSI Symposium 2007). Measured with Y alone, in other stacks: −0.14 V for 0.1 nm of its oxide, and −0.22 V for 0.7 nm (Zheng et al., IEEE Transactions on Electron Devices, 2022).", "limits": "There is no silicon channel, gate metal or fixed charge, and the layer was put at the interface by hand. The potentials have no explicit long-range electrostatics. PET-MAD's energies favour large dipoles more than r²SCAN's do, so it probably exaggerates differences between layers. The slab's free faces can set its gap. The melt's height is fixed by an assumed volume for each oxide, which the added thickness mostly repeats.", "note": "This is one small glass. Its step scatters from glass to glass by 0.6 to 1.2 V, depending on the layer, so only the mean of many is a prediction. A state's shares are as the DFT code divides it among the atoms, and another division would give other shares.", "zero_of_the_shifts": "The blank only adds HfO₂ to HfO₂, which should shift nothing, yet its vacuum step lies 0.26 ± 0.05 V from that of the stack with no layer, for an unknown cause. So the zero of these shifts is unsure by about that much, and those from the blank were mostly more negative than the measured ones.", "threshold_shift_of_all_cells_V": {"mean": -0.611, "standard_error": 0.078, "cells": 128, "mean_from_the_stack_with_no_layer": -0.346}, "r2SCAN": {"vacuum_step_hafnia_less_silica_eV": -1.133, "slab_gap_eV": 4.154, "highest_filled_state_shares": {"O": 0.95, "Si": 0.04, "Hf": 0.0, "Y": 0.0, "Sr": 0.01}, "lowest_empty_state_shares": {"O": 0.56, "Si": 0.04, "Hf": 0.21, "Y": 0.03, "Sr": 0.15}, "threshold_shift_V": -0.658, "largest_force_left_eV_per_angstrom": 0.056, "dopants": {"Sr": {"effective_coordination_number": 4.62, "oxygen_bond_angstrom": 2.508, "share_of_its_oxygens_on_Si": 0.7, "share_of_its_oxygens_on_Hf": 0.35}, "Y": {"effective_coordination_number": 5.33, "oxygen_bond_angstrom": 2.253, "share_of_its_oxygens_on_Si": 0.32, "share_of_its_oxygens_on_Hf": 0.68}}, "Si_O_Si_bridges": 42, "oxygens_on_one_Si": 12, "O_O_bonds": 0}, "structure_from_the_learned_potentials": {"cell_angstrom": [10.5, 10.5, 29.0], "elements": "O O Si O Si O Si O O O O Si O Si O O Si O O O O O O Si O O O O Si O O O Si Si Si O O Si O O Si O Si O O Si Si O O Si O Si Si O Si Si O O O O O O O O O O O Si O O Si Si Hf O O Hf O Hf Hf O O O O O O Hf O Hf O O O O O Hf Hf O Hf Hf O O Hf Hf O O Hf Hf Hf O O Hf O Hf O O O O O O Hf Hf O O O Hf O Hf O O O O O O O O O O O O Hf O O O Hf Hf O O O Y O Y Sr Sr O O O Sr Y O O O Sr Y", "tags": "111000110001001010101111110011110111101001001100010100001011100110110101222222112212222211212222122111211211212111222212121211211121111121121121111111111111111111", "positions_angstrom": [[7.415, 10.445, 16.23], [2.768, 5.315, 10.039], [1.315, 5.926, 10.472], [10.055, 2.446, 8.93], [4.059, 4.326, 5.98], [10.076, 6.903, 7.772], [7.061, 5.549, 12.215], [8.202, 3.489, 16.413], [9.13, 8.247, 5.893], [6.52, 6.773, 7.735], [8.006, 0.011, 5.825], [5.108, 9.434, 10.648], [5.602, 4.932, 5.914], [1.937, 6.441, 5.672], [1.226, 7.378, 9.718], [5.473, 0.71, 6.563], [8.877, 3.07, 12.731], [7.048, 4.171, 7.967], [7.76, 7.063, 12.384], [9.766, 10.467, 7.678], [9.006, 0.489, 10.192], [5.391, 8.166, 9.637], [4.822, 0.401, 9.9], [3.505, 1.262, 9.409], [5.142, 4.96, 9.465], [9.068, 9.237, 12.056], [3.003, 5.303, 5.134], [2.064, 6.485, 7.298], [9.32, 0.332, 11.748], [8.448, 1.412, 12.684], [3.644, 2.862, 9.714], [4.681, 0.126, 16.482], [3.913, 1.186, 6.407], [7.798, 8.391, 11.433], [6.569, 4.165, 9.608], [3.964, 9.11, 11.652], [1.277, 6.302, 12.02], [9.46, 9.825, 6.188], [6.469, 2.822, 10.426], [7.665, 1.368, 8.02], [1.809, 9.397, 5.93], [8.004, 7.931, 9.876], [6.841, 5.403, 6.912], [6.835, 9.361, 7.939], [6.587, 9.493, 11.447], [10.473, 3.342, 10.212], [6.793, 7.977, 8.794], [0.389, 10.054, 5.404], [3.007, 0.001, 5.697], [6.003, 0.491, 15.58], [3.948, 2.685, 5.688], [3.713, 4.38, 9.088], [1.074, 7.456, 8.133], [0.328, 6.162, 5.367], [9.141, 1.09, 8.694], [9.542, 6.713, 6.245], [5.646, 5.676, 12.964], [3.537, 4.511, 7.461], [5.471, 0.09, 14.107], [5.689, 4.25, 17.042], [0.257, 4.88, 9.832], [3.166, 1.264, 7.852], [1.465, 8.93, 7.492], [9.227, 3.354, 11.21], [7.282, 5.281, 10.63], [2.218, 7.992, 5.168], [0.4, 0.473, 12.138], [6.708, 3.012, 16.723], [8.254, 5.712, 6.132], [1.193, 2.77, 11.108], [6.946, 0.243, 7.069], [1.729, 1.297, 11.574], [9.774, 8.778, 23.428], [2.771, 2.28, 21.86], [8.02, 4.684, 23.855], [8.023, 0.87, 22.34], [9.769, 2.282, 21.857], [4.522, 0.87, 22.343], [4.543, 5.291, 18.524], [1.331, 0.849, 16.077], [2.771, 7.528, 21.843], [1.023, 9.922, 23.86], [7.987, 6.508, 20.204], [8.026, 9.926, 23.861], [9.773, 5.001, 22.04], [6.273, 8.779, 23.432], [6.271, 10.255, 22.051], [1.024, 6.116, 22.323], [0.298, 6.658, 15.081], [9.565, 9.174, 17.752], [4.519, 9.926, 23.866], [0.876, 8.818, 19.829], [9.778, 7.528, 21.84], [2.773, 3.534, 23.441], [6.272, 3.537, 23.436], [8.02, 2.24, 23.812], [2.843, 2.598, 19.768], [9.771, 3.534, 23.439], [9.774, 10.255, 22.045], [9.616, 1.325, 18.136], [4.368, 10.345, 18.531], [9.58, 7.81, 16.17], [4.524, 2.238, 23.816], [4.73, 3.719, 19.826], [6.296, 7.831, 19.706], [1.023, 0.869, 22.339], [9.683, 7.624, 19.679], [3.406, 2.45, 15.072], [1.022, 7.48, 23.799], [9.739, 2.49, 19.775], [1.023, 4.678, 23.857], [2.241, 2.586, 16.503], [1.073, 1.218, 20.194], [4.441, 8.871, 20.018], [6.273, 5.002, 22.035], [8.025, 7.486, 23.794], [6.268, 2.281, 21.856], [2.774, 4.998, 22.043], [2.686, 7.844, 19.723], [8.023, 6.119, 22.321], [5.828, 6.785, 18.018], [4.524, 4.683, 23.857], [8.18, 6.564, 15.66], [2.772, 8.777, 23.431], [1.03, 6.295, 20.154], [7.992, 10.44, 18.36], [1.018, 2.235, 23.813], [4.529, 6.356, 20.234], [9.896, 9.19, 14.818], [10.151, 6.555, 17.89], [6.274, 7.531, 21.842], [0.763, 4.06, 16.617], [6.596, 1.918, 17.992], [2.214, 0.645, 10.164], [0.888, 3.664, 19.545], [8.148, 3.694, 19.707], [4.526, 7.485, 23.794], [6.254, 2.132, 15.418], [6.49, 2.696, 19.876], [2.772, 10.253, 22.047], [2.936, 3.95, 18.075], [4.499, 1.183, 20.142], [4.523, 6.117, 22.322], [1.182, 5.248, 18.31], [2.836, 1.403, 18.171], [8.129, 8.955, 19.789], [2.788, 9.205, 18.135], [9.599, 4.771, 15.366], [9.937, 3.13, 13.916], [0.612, 8.047, 13.417], [3.705, 6.944, 12.245], [5.975, 6.255, 15.578], [7.948, 1.116, 20.177], [2.901, 1.286, 12.638], [2.517, 8.605, 13.973], [9.49, 1.038, 15.351], [0.972, 10.438, 18.298], [6.198, 9.542, 18.427], [7.803, 4.288, 13.084], [2.832, 6.451, 18.175], [5.391, 1.956, 12.412], [3.204, 0.099, 14.544]]}, "structure_after_r2SCAN": {"cell_angstrom": [10.5, 10.5, 29.0], "elements": "O O Si O Si O Si O O O O Si O Si O O Si O O O O O O Si O O O O Si O O O Si Si Si O O Si O O Si O Si O O Si Si O O Si O Si Si O Si Si O O O O O O O O O O O Si O O Si Si Hf O O Hf O Hf Hf O O O O O O Hf O Hf O O O O O Hf Hf O Hf Hf O O Hf Hf O O Hf Hf Hf O O Hf O Hf O O O O O O Hf Hf O O O Hf O Hf O O O O O O O O O O O O Hf O O O Hf Hf O O O Y O Y Sr Sr O O O Sr Y O O O Sr Y", "tags": "111000110001001010101111110011110111101001001100010100001011100110110101222222112212222211212222122111211211212111222212121211211121111121121121111111111111111111", "positions_angstrom": [[7.285, 10.25, 16.126], [2.741, 5.296, 10.026], [1.287, 5.906, 10.447], [10.055, 2.446, 8.93], [4.059, 4.326, 5.98], [10.076, 6.903, 7.772], [7.037, 5.534, 12.182], [8.04, 3.336, 16.311], [9.13, 8.247, 5.893], [6.52, 6.773, 7.735], [8.006, 0.011, 5.825], [5.043, 9.378, 10.628], [5.602, 4.932, 5.914], [1.937, 6.441, 5.672], [1.221, 7.371, 9.717], [5.473, 0.71, 6.563], [8.811, 3.033, 12.697], [7.048, 4.171, 7.967], [7.755, 7.037, 12.368], [9.766, 10.467, 7.678], [8.972, 0.466, 10.172], [5.37, 8.149, 9.596], [4.768, 0.376, 9.925], [3.469, 1.252, 9.414], [5.133, 4.94, 9.472], [9.013, 9.233, 12.042], [3.003, 5.303, 5.134], [2.064, 6.485, 7.298], [9.268, 0.321, 11.727], [8.356, 1.384, 12.637], [3.627, 2.849, 9.718], [4.557, -0.04, 16.373], [3.913, 1.186, 6.407], [7.748, 8.374, 11.435], [6.562, 4.148, 9.6], [3.871, 9.039, 11.587], [1.206, 6.245, 11.998], [9.46, 9.825, 6.188], [6.47, 2.806, 10.418], [7.665, 1.368, 8.02], [1.809, 9.397, 5.93], [7.992, 7.929, 9.881], [6.841, 5.403, 6.912], [6.835, 9.361, 7.939], [6.514, 9.444, 11.446], [10.457, 3.347, 10.208], [6.793, 7.977, 8.794], [0.389, 10.054, 5.404], [3.007, 0.001, 5.697], [5.884, 0.303, 15.47], [3.948, 2.685, 5.688], [3.704, 4.367, 9.089], [1.074, 7.456, 8.133], [0.328, 6.162, 5.367], [9.141, 1.09, 8.694], [9.542, 6.713, 6.245], [5.608, 5.666, 12.895], [3.537, 4.511, 7.461], [5.347, -0.096, 14.002], [5.515, 4.073, 16.904], [0.221, 4.877, 9.795], [3.166, 1.264, 7.852], [1.465, 8.93, 7.492], [9.202, 3.33, 11.192], [7.287, 5.269, 10.603], [2.218, 7.992, 5.168], [0.339, 0.493, 12.116], [6.546, 2.846, 16.6], [8.254, 5.712, 6.132], [1.176, 2.79, 11.113], [6.946, 0.243, 7.069], [1.679, 1.296, 11.547], [9.609, 8.59, 23.301], [2.605, 2.092, 21.732], [7.854, 4.496, 23.727], [7.858, 0.682, 22.212], [9.603, 2.094, 21.729], [4.356, 0.682, 22.215], [4.377, 5.113, 18.408], [1.205, 0.7, 15.95], [2.606, 7.34, 21.716], [0.857, 9.734, 23.733], [7.83, 6.331, 20.066], [7.86, 9.738, 23.733], [9.607, 4.813, 21.913], [6.108, 8.591, 23.305], [6.106, 10.067, 21.923], [0.859, 5.928, 22.195], [0.122, 6.56, 14.972], [9.413, 8.984, 17.692], [4.354, 9.738, 23.738], [0.726, 8.636, 19.708], [9.612, 7.34, 21.713], [2.608, 3.346, 23.314], [6.106, 3.349, 23.309], [7.855, 2.052, 23.684], [2.678, 2.411, 19.651], [9.605, 3.347, 23.311], [9.608, 10.067, 21.917], [9.46, 1.146, 18.002], [4.216, 10.164, 18.419], [9.401, 7.697, 16.059], [4.358, 2.05, 23.689], [4.581, 3.54, 19.698], [6.142, 7.653, 19.592], [0.857, 0.681, 22.211], [9.52, 7.452, 19.549], [3.308, 2.331, 15.042], [0.857, 7.292, 23.671], [9.576, 2.304, 19.652], [0.857, 4.49, 23.729], [2.083, 2.443, 16.412], [0.91, 1.034, 20.062], [4.281, 8.7, 19.906], [6.107, 4.814, 21.907], [7.86, 7.298, 23.666], [6.102, 2.093, 21.728], [2.609, 4.811, 21.915], [2.533, 7.664, 19.598], [7.858, 5.931, 22.193], [5.66, 6.608, 17.91], [4.358, 4.495, 23.729], [7.998, 6.459, 15.558], [2.607, 8.589, 23.303], [0.87, 6.112, 20.028], [7.834, 10.256, 18.261], [0.853, 2.047, 23.686], [4.354, 6.174, 20.108], [9.754, 9.11, 14.759], [9.987, 6.376, 17.749], [6.109, 7.344, 21.714], [0.614, 3.923, 16.503], [6.43, 1.749, 17.863], [2.144, 0.653, 10.126], [0.707, 3.478, 19.413], [7.984, 3.504, 19.586], [4.361, 7.297, 23.666], [6.148, 1.943, 15.287], [6.328, 2.515, 19.754], [2.607, 10.065, 21.92], [2.765, 3.777, 17.991], [4.339, 1.003, 20.021], [4.358, 5.93, 22.194], [1.018, 5.084, 18.201], [2.687, 1.224, 18.052], [7.965, 8.785, 19.7], [2.641, 9.024, 18.011], [9.435, 4.675, 15.326], [9.864, 3.054, 13.884], [0.47, 7.972, 13.351], [3.603, 6.909, 12.292], [5.794, 6.151, 15.49], [7.785, 0.935, 20.052], [2.865, 1.243, 12.587], [2.375, 8.513, 13.911], [9.349, 0.968, 15.301], [0.823, 10.252, 18.173], [6.046, 9.354, 18.315], [7.771, 4.276, 13.059], [2.672, 6.276, 18.042], [5.381, 1.82, 12.357], [3.074, 0.001, 14.458]]}, "run_times": ["melt and quench of 2 cells with the learned potential PET-MAD, 64 runs (162 atoms): 1,998 to 7,492 s each on 4 vCPUs (AMD EPYC, Intel Xeon).", "r²SCAN relaxation, 128 runs (162 atoms): 122 to 1,138 s each on 16 vCPUs (AMD EPYC, Intel Xeon).", "HSE06 single point, 4 runs (162 atoms): 464 to 1,174 s each on 16 vCPUs (AMD EPYC, Intel Xeon)."]}